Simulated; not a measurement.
{"formula": "Mn2FeB2", "space_group": "P4/mbm", "property": "optical response and colour of a metal", "method": {"name": "r²SCAN", "program": "dft", "known_error": "In our tests on 21 metals, its reflectance near 633 nm missed the measured one by 4 percentage points in the median, but by 19 to 28 in copper, TiN and AuAl₂, and in an earlier test by 38 in VN."}, "notes": ["The spectrum is that of independent particles, without local fields or spin–orbit coupling. The free electrons' damping isn't calculated, but taken as 0.1 eV. The transitions between bands are smeared by 0.1 eV, and their lifetimes, which would smooth peaks and dips, are left out.", "A reflectance is a flat surface's at normal incidence, and the colour is that of its mirror reflection in daylight. They and ε are means over polarisations. The film is free-standing and has that mean ε, and the sunlight is AM1.5G. The sphere is far smaller than the wavelength, and a value for a range is a mean over photon energy.", "These are the figures of the magnetic order that is given, and can change much with that order. The plasma energy and colour can be far off if the moments are false.", "The lowest plasmon is taken as the first energy at which ε₁ rises through zero with an ε₂ under 2, or under 5 if that zero is sharp.", "The remaining notes are on the crystal's structure and ground state.", "r²SCAN puts the magnetic metals Cr, Fe and Co too low in energy beside many of their compounds, so one that has been made can seem unstable, most of all where that element is among its competing phases.", "r²SCAN can give a metal moments that are too large, or that the real one lacks, and can choose the wrong order."], "structure": {"cell": {"a": 5.484, "c": 2.971}, "sites": [["Mn", "4g", 0.1741, 0.6741, 0], ["Fe", "2b", 0, 0, 0.5], ["B", "4h", 0.383, 0.883, 0.5]], "relaxed_in": "r²SCAN", "starting_structure": "a calculated one from the Alexandria database"}, "values": {"unscreened_plasma_energy_of_free_electrons_eV": 3.54, "least_unscreened_plasma_energy_over_polarisations_eV": 3.45, "polarisation_of_plasmon_and_onset": "none, as they are those of the mean ε", "lowest_plasmon_eV": null, "interband_onset_eV": null, "reflectance_percent": {"450 nm": 47, "550 nm": 59, "633 nm": 61, "650 nm": 61}, "permittivity_at_633_nm": {"ε1": -5.6, "ε2": 23}, "interband_ε2": {"0.5 eV": 85, "0.75 eV": 75, "1 eV": 51, "1.25 eV": 39, "1.5 eV": 31, "2 eV": 23, "3 eV": 13, "5 eV": 8.5}, "plasmonic_quality_−ε1/ε2_at_633_nm": 0.24, "colour_CIELAB": {"L*": 81, "a*": 0, "b*": 10, "C*": 10}, "sunlight_absorbed_by_an_opaque_piece_percent": 38, "daylight_through_a_10_nm_film_percent": 24, "width_of_hyperbolic_range_eV": 0.0, "absorption_of_a_small_sphere_in_water_um2_per_um3": {"400 to 700 nm": 16, "700 to 1350 nm": 4.1}, "mean_interband_ε2_from_800_to_2500_nm": 54}, "ground_state": {"method": "r²SCAN", "program": "dft", "energy_above_hull_meV_per_atom": 37, "magnetic_order": "ferromagnetic"}, "notes_on_the_results": {"notes": ["The free electrons' plasma energy is 3.54 eV (3.4 across c and 3.7 along c). The mean ε₁ first rises through zero at 0.56 eV, but with an ε₂ of 90 that is too damped to count as a plasmon. The mean ε has no plasmon up to 24 eV.", "The mean ε₂ of the transitions between bands is already over 1 at 0.3 eV, the lowest energy that is looked at, so no onset is given.", "At 633 nm, depending on the polarisation, it reflects 59% across c and 64% along c, a contrast of 5 points.", "The absorption of a small sphere of it in water has no strong, clear peak between 0.5 and 5 eV, but rises to 58 μm² per μm³ by 5 eV. The sphere's plasmon needs ε₁ near −3.5 and a small ε₂.", "From 3.74 eV to 4.44 eV, ε₁ is negative for one polarisation and positive for another, and that is the widest of several such stretches. But to count as hyperbolic it has to be larger in size than ε₂ in both, and no such range is 0.05 eV wide. Within that stretch it comes nearest at 4.20 eV, where ε is −1.2 + 9.9i across c and 2.7 + 12i along c."]}, "run_times": {"this_property": ["r²SCAN single point with independent-particle optics (10 atoms, 980 k-points, 62 empty bands, spin-polarised): 18 min on 4 vCPUs (AMD EPYC)."]}}